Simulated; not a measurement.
{"formula": "CaGeSe2", "space_group": "Pmn2_1", "property": "band gap", "method": {"name": "HSE06, without phonons or spin–orbit coupling, but for the values that name the coupling", "program": "dft", "known_error": "In our tests on 150 semiconductors to which it gave 1 to 4 eV, HSE06 missed the measured gap by 0.3 eV on average, and was up to about 1 eV too narrow in ionic ones."}, "notes": ["HSE06's band edges were sought on its k-mesh, at points where the ground state's bands lie at or near their edges, and where its own levels pointed to a narrower gap. So a place that symmetry doesn't fix is usually taken from those bands, and is only rough.", "In our tests on 16 gaps under 4 eV, HSE06 with the coupling was 0.2 eV narrower than measured on average, and it can be 1 eV narrower in an ionic crystal.", "Coordinates of k are in the reciprocal axes of the conventional cell."], "caution": "The crystal's structure or ground state is in some doubt; see the notes after the results.", "values": {"band_gap_eV": 1.41, "gap_type": "direct", "valence_top_at": "near k = (0, 0.31, 0.44)", "conduction_bottom_at": "near k = (0, 0.31, 0.44)", "least_direct_gap_eV": 1.41, "band_gap_with_spin_orbit_eV": 1.35}, "structure": {"cell": {"a": 4.036, "b": 11.659, "c": 4.172}, "sites": [["Ca", "2a", 0, 0.128, 0], ["Ge", "2a", 0, 0.6216, 0.0272], ["Se", "2a", 0, 0.3819, 0.9362], ["Se", "2a", 0, 0.8717, 0.0017]], "relaxed_in": "r²SCAN+rVV10", "starting_structure": "a calculated one from the Open Quantum Materials Database"}, "ground_state": {"method": "r²SCAN+rVV10", "program": "dft", "energy_above_hull_meV_per_atom": 63, "band_gap_eV": 1.17, "magnetic_order": "none"}, "notes_on_the_results": {"notes": ["The gap with spin–orbit coupling is HSE06's, less the 0.06 eV that the coupling takes from the gap in r²SCAN on this structure.", "The remaining notes are on the crystal's structure and ground state.", "Another structure of this formula, one from Alexandria in space group Pm, lies 27 meV per atom below the crystal."]}, "run_times": {"this_property": ["HSE06 single point with band energies (8 atoms, 96 k-points, bands at 7 k-points): 57 s on 16 vCPUs (Intel Xeon).", "r²SCAN single point, 2 runs (8 atoms): 10 s (50 k-points) and 35 s (196 k-points) on 4 vCPUs (Intel Xeon).", "r²SCAN single point with band energies, 4 runs (8 atoms, 50 k-points): from 11 s (bands at 20 k-points) to 26 s (bands at 92 k-points) on 4 vCPUs (Intel Xeon), summing to 67 s.", "r²SCAN+SOC single point with band energies (8 atoms, 50 k-points, with a search for the band edges over many further k-points): 40 s on 16 vCPUs (Intel Xeon).", "Together these used 33 vCPU-minutes.", "Of these, the runs added for a study of the band edges with spin–orbit coupling (methods run: r²SCAN, r²SCAN+SOC) used 18 vCPU-minutes.", "A calculation may also rest on runs that weren't added for it."]}}